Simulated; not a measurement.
{"formula": "Li2PbPuSe4", "space_group": "P2/m", "property": "relaxed structure and formation energy", "method": {"name": "r²SCAN", "program": "dft", "known_error": "On compounds of Pa to Cm in our tests, with or without rVV10, it missed over 50 measured formation enthalpies by 0.07 to 0.08 eV per atom and 147 volumes by 2.2% on average."}, "notes": ["A learned potential took the relaxation's first steps, and DFT finished it. No distortion of lower symmetry was looked for, except any that an order of spins or orbitals brings, so the crystal may be unstable against one.", "The values with spin–orbit coupling rest on a further run, with no atom moved and the spins started along c. All the others leave it out. With Pa to Cm we haven't tested the coupling's effect on the formation energy against measurement, and it can differ much between functionals and between programs.", "The hull is built from a list of measured and predicted phases of these elements, in the same method. Most of those were relaxed by a learned potential and then loosely by DFT, which in a few left the potential's cell as it was.", "In our tests the cohesive energies of Th to Cm missed by up to 1 eV per atom.", "Without spin–orbit coupling, which lowers free atoms of Tl, Pb, Bi and Po, the cohesive energy is too high.", "The density takes Pu's mass number as 244.", "A label such as Li1 counts that element's sites, in the structure's order.", "Our list of phases has no other structure of this formula, so none was compared.", "A partly filled 5f shell has several states in r²SCAN, and a calculation can end in one that is up to 0.1 eV per atom above the lowest, with another gap and another ranking of the magnetic orders.", "The moments on plutonium are the spins alone, without the orbital moment, which opposes the spin and is usually as large or larger. The real moments on plutonium, and their order, may be quite different, or they may vanish. With five 5f electrons plutonium's real moment is about 1 μB at most, and with six it is zero, so a larger spin here doesn't mean a larger real moment.", "Plutonium has no stable isotope, so this crystal is radioactive.", "r²SCAN can choose the wrong magnetic order, or give one to a crystal that really has none."], "structure": {"cell": {"a": 6.911, "b": 4.156, "c": 7.334, "beta": 110.68}, "sites": [["Li", "1a", 0, 0, 0], ["Li", "1f", 0, 0.5, 0.5], ["Pb", "1e", 0.5, 0.5, 0], ["Pu", "1g", 0.5, 0, 0.5], ["Se", "2m", 0.2433, 0, 0.7218], ["Se", "2n", 0.2447, 0.5, 0.2602]], "relaxed_in": "r²SCAN", "before_relaxation": {"source": "a calculated one from the Alexandria database", "space_group": "P2/m", "cell": {"a": 6.907, "b": 4.142, "c": 7.347, "beta": 111.19}, "sites": [["Li", "1a", 0, 0, 0], ["Li", "1f", 0, 0.5, 0.5], ["Pb", "1e", 0.5, 0.5, 0], ["Pu", "1g", 0.5, 0, 0.5], ["Se", "2m", 0.2382, 0, 0.7189], ["Se", "2n", 0.2436, 0.5, 0.2595]]}}, "values": {"formation_energy_eV_per_atom": -1.286, "energy_above_hull_meV_per_atom": 42, "cohesive_energy_eV_per_atom": 3.7, "band_gap_eV": 0.19, "gap_is_direct": false, "least_direct_gap_eV": 0.26, "density_g_per_cm3": 6.58, "volume_Å3_per_atom": 24.64, "magnetic_order": "antiferromagnetic", "kind_of_order_is_decided_in_this_method": true, "net_moment_μB_per_formula_unit": 0.0, "formation_energy_with_spin_orbit_eV_per_atom": -1.263, "band_gap_with_spin_orbit_eV": 0.19, "dimensions_of_bonding": 3, "is_polar": false, "nearest_neighbours_Å": {"Li–Se": 2.8, "Pu–Se": 2.8, "Pb–Se": 3.01}, "neighbours": {"Li1": "6 Se (4 at 2.92 and 2 at 3.07 Å) [LiSe₆ octahedron, angles 84 to 96°]", "Li2": "6 Se (4 at 2.80 and 2 at 2.84 Å) [LiSe₆ octahedron, angles 84 to 96°]", "Pb": "6 Se (4 at 3.01 and 2 at 3.02 Å) [PbSe₆ octahedron, angles 85 to 95°]", "Pu": "6 Se (2 at 2.80 and 4 at 2.89 Å) [PuSe₆ octahedron]", "Se1": "1 Pu at 2.80 Å, 3 Li (2 at 2.80 and 1 at 3.07 Å) and 2 Pb at 3.01 Å", "Se2": "3 Li (1 at 2.84 and 2 at 2.92 Å), 2 Pu at 2.89 Å and 1 Pb at 3.02 Å"}, "lowest_mixture_of_other_formulas": [{"formula": "Li2Se", "space_group": "Fm-3m", "share_of_atoms": 0.375, "formation_energy_eV_per_atom": -1.429, "structure_is_from": "the Materials Project"}, {"formula": "PuSe2", "space_group": "P2_1/c", "share_of_atoms": 0.375, "formation_energy_eV_per_atom": -1.661, "structure_is_by_analogy": true}, {"formula": "PbSe", "space_group": "Fm-3m", "share_of_atoms": 0.25, "formation_energy_eV_per_atom": -0.676, "structure_is_from": "the Materials Project"}], "energy_above_that_mixture_meV_per_atom": 42}, "notes_on_the_results": {"notes": ["Through its 6 Se, Li1 shares edges with 6 Li, 4 Pb and 2 Pu, and corners with 6 Pu. Through its 6 Se, Li2 shares edges with 6 Li, 2 Pb and 4 Pu, and corners with 6 Pb. Through its 6 Se, Pb shares edges with 6 Li, 2 Pb and 4 Pu, and corners with 6 Li. Through its 6 Se, Pu shares edges with 6 Li, 4 Pb and 2 Pu, and corners with 6 Li.", "The formation energy is relative to bcc Li, fcc Pb, distorted δ-Pu (not its usual form, antiferromagnetic in r²SCAN, unlike the real metal) and trigonal Se.", "Its gap is called direct or indirect in the zone of the magnetic cell, which is twice as large as the crystal's primitive cell and folds its bands. r²SCAN puts the filled 5f levels of plutonium too high and the empty ones too low, so the real gap may be much wider than r²SCAN's.", "Spin–orbit coupling changes the gap by at most a third, and on average narrows the direct gaps by under a third of the least one, so the bands are taken not to be inverted by it."]}, "run_times": {"relaxation_and_ground_state": ["The learned potential PET-OMat, first guess at the structure, which DFT may not use (8 atoms): 11 s on 4 vCPUs (Intel Xeon).", "r²SCAN single point (8 atoms, 54 k-points, spin-polarised): 23 s on 4 vCPUs (AMD EPYC).", "r²SCAN single point, 15 runs (spin-polarised): from 18 s (8 atoms, 240 k-points, light settings) to 4.7 min (16 atoms, 216 k-points) on 16 vCPUs, summing to 17 min.", "r²SCAN relaxation, 3 runs (spin-polarised): from 4.8 min (8 atoms, 200 k-points, 10 steps) to 13 min (8 atoms, 432 k-points, 7 steps) on 16 vCPUs (Intel Xeon), summing to 24 min.", "r²SCAN single point with band energies, 5 runs (16 atoms, spin-polarised): from 44 s (32 k-points, bands at 13 k-points) to 5.6 min (216 k-points, bands at 15 k-points) on 16 vCPUs, summing to 17 min.", "r²SCAN+SOC single point with band energies, 2 runs (16 atoms, 32 k-points): 17 min (bands at 13 k-points) and 27 min (with a search for the band edges over many further k-points) on 16 vCPUs (Intel Xeon).", "Together these used 27 vCPU-hours."]}}